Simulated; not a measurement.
{"formula": "FeRhPt", "space_group": "Cmcm", "property": "optical response and colour of a metal", "method": {"name": "r²SCAN", "program": "dft", "known_error": "In our tests on 21 metals, its reflectance near 633 nm missed the measured one by 4 percentage points in the median, but by 19 to 28 in copper, TiN and AuAl₂, and in an earlier test by 38 in VN."}, "notes": ["The spectrum is that of independent particles, without local fields or spin–orbit coupling. The free electrons' damping isn't calculated, but taken as 0.1 eV. The transitions between bands are smeared by 0.1 eV, and their lifetimes, which would smooth peaks and dips, are left out.", "A reflectance is a flat surface's at normal incidence, and the colour is that of its mirror reflection in daylight. They and ε are means over polarisations. The film is free-standing and has that mean ε, and the sunlight is AM1.5G. The sphere is far smaller than the wavelength, and a value for a range is a mean over photon energy.", "These are the figures of the magnetic order that is given, and can change much with that order. The plasma energy and colour can be far off if the moments are false.", "The lowest plasmon is taken as the first energy at which ε₁ rises through zero with an ε₂ under 2, or under 5 if that zero is sharp.", "The remaining notes are on the crystal's structure and ground state.", "r²SCAN puts the magnetic metals Cr, Fe and Co too low in energy beside many of their compounds, so one that has been made can seem unstable, most of all where that element is among its competing phases.", "The magnetic orders were compared without spin–orbit coupling, which is strong on Rh, and can change which is lowest.", "r²SCAN can give a metal moments that are too large, or that the real one lacks, and can choose the wrong order."], "structure": {"cell": {"a": 3.662, "b": 11.748, "c": 3.914}, "sites": [["Fe", "4c", 0, 0.0837, 0.25], ["Rh", "4c", 0, 0.4207, 0.25], ["Pt", "4c", 0, 0.7447, 0.25]], "relaxed_in": "r²SCAN", "starting_structure": "a calculated one from the Alexandria database"}, "values": {"unscreened_plasma_energy_of_free_electrons_eV": 4.72, "least_unscreened_plasma_energy_over_polarisations_eV": 3.75, "polarisation_of_plasmon_and_onset": "along a", "lowest_plasmon_eV": null, "interband_onset_eV": null, "reflectance_percent": {"450 nm": 68, "550 nm": 67, "633 nm": 68, "650 nm": 68}, "permittivity_at_633_nm": {"ε1": -11, "ε2": 35}, "interband_ε2": {"0.5 eV": 81, "0.75 eV": 63, "1 eV": 53, "1.25 eV": 50, "1.5 eV": 48, "2 eV": 34, "3 eV": 17, "5 eV": 5.6}, "plasmonic_quality_−ε1/ε2_at_633_nm": 0.3, "colour_CIELAB": {"L*": 85, "a*": 0, "b*": 0, "C*": 0}, "sunlight_absorbed_by_an_opaque_piece_percent": 32, "daylight_through_a_10_nm_film_percent": 12, "width_of_hyperbolic_range_eV": 0.0, "absorption_of_a_small_sphere_in_water_um2_per_um3": {"400 to 700 nm": 9.7, "700 to 1350 nm": 2.9}, "mean_interband_ε2_from_800_to_2500_nm": 57}, "ground_state": {"method": "r²SCAN", "program": "dft", "energy_above_hull_meV_per_atom": 54, "magnetic_order": "ferromagnetic"}, "notes_on_the_results": {"notes": ["The free electrons' plasma energy is 4.72 eV (5.1 along a, 3.8 along b and 5.1 along c). The plasmon is given for light polarised along a, where the crystal conducts best. That polarisation's ε₁ first rises through zero at 8.93 eV, but with an ε₂ of 2.8 that is too damped to count as a plasmon. With such a loss a zero counts only if its width is under a fifth of its energy, and this one's width is 4.49 eV. That polarisation has no plasmon up to 24 eV.", "For light polarised along a, the ε₂ of the transitions between bands is already over 1 at 0.3 eV, the lowest energy that is looked at, so no onset is given.", "At 633 nm, depending on the polarisation, it reflects 66% along a, 71% along b and 67% along c, a contrast of 5 points.", "The absorption of a small sphere of it in water has no strong, clear peak between 0.5 and 5 eV, but rises to 93 μm² per μm³ by 5 eV. The sphere's plasmon needs ε₁ near −3.5 and a small ε₂.", "From 0.73 eV to 1.59 eV, ε₁ is negative for one polarisation and positive for another. But to count as hyperbolic it has to be larger in size than ε₂ in both, and no such range is 0.05 eV wide. Within that stretch it comes nearest at 1.03 eV, where ε is −11 + 56i along a, 11 + 56i along b and −1.5 + 52i along c."]}, "run_times": {"this_property": ["r²SCAN single point with independent-particle optics (6 atoms, 1,080 k-points, 540-point k-mesh for the optics, 114 bands, k·p interpolation between the k-points, spin-polarised): 3.2 min on 4 vCPUs (AMD EPYC)."]}}